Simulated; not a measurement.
{"formula": "Y4Ag3In", "space_group": "R-3m", "property": "optical response and colour of a metal", "method": {"name": "r²SCAN", "program": "dft", "known_error": "In our tests on 21 metals, its reflectance near 633 nm missed the measured one by 4 percentage points in the median, but by 19 to 28 in copper, TiN and AuAl₂, and in an earlier test by 38 in VN."}, "notes": ["The spectrum is that of independent particles, without local fields or spin–orbit coupling. The free electrons' damping isn't calculated, but taken as 0.1 eV. The transitions between bands are smeared by 0.1 eV, and their lifetimes, which would smooth peaks and dips, are left out.", "A reflectance is a flat surface's at normal incidence, and the colour is that of its mirror reflection in daylight. They and ε are means over polarisations. The film is free-standing and has that mean ε, and the sunlight is AM1.5G. The sphere is far smaller than the wavelength, and a value for a range is a mean over photon energy. The dip is the lowest clear local minimum from 390 to 750 nm, and its place is only rough.", "r²SCAN puts the filled d bands of Ag too high, so any transitions from them begin too low, in a true metal by some tenths of an eV.", "The lowest plasmon is taken as the first energy at which ε₁ rises through zero with an ε₂ under 2, or under 5 if that zero is sharp. The strongest peak of energy loss can lie far higher. Over 8 eV ε₁ often grazes zero, so the plasmon can be many eV wide, and another zero could have counted. Its energy hasn't been tested against measurement."], "values": {"unscreened_plasma_energy_of_free_electrons_eV": 3.77, "polarisation_of_plasmon_and_onset": "none, as they are those of the mean ε", "lowest_plasmon_eV": 11.76, "interband_onset_eV": null, "reflectance_percent": {"450 nm": 38, "550 nm": 42, "633 nm": 47, "650 nm": 47}, "permittivity_at_633_nm": {"ε1": -1.2, "ε2": 11}, "dip_in_reflectance": {"wavelength_nm": 460, "reflectance_percent": 38}, "interband_ε2": {"0.5 eV": 55, "0.75 eV": 26, "1 eV": 16, "1.25 eV": 14, "1.5 eV": 13, "2 eV": 11, "3 eV": 10, "5 eV": 4.8}, "plasmonic_quality_−ε1/ε2_at_633_nm": 0.1, "colour_CIELAB": {"L*": 71, "a*": 3, "b*": 5, "C*": 6}, "sunlight_absorbed_by_an_opaque_piece_percent": 46, "daylight_through_a_10_nm_film_percent": 40, "width_of_hyperbolic_range_eV": 0.0, "absorption_of_a_small_sphere_in_water_um2_per_um3": {"400 to 700 nm": 22, "700 to 1350 nm": 9.5}, "mean_interband_ε2_from_800_to_2500_nm": 21}, "structure": {"cell": {"a": 5.183, "c": 25.375}, "sites": [["Y", "6c", 0, 0, 0.1217], ["Y", "6c", 0, 0, 0.372], ["Ag", "3a", 0, 0, 0], ["Ag", "6c", 0, 0, 0.2478], ["In", "3b", 0, 0, 0.5]], "relaxed_in": "r²SCAN", "starting_structure": "a calculated one from the Alexandria database"}, "ground_state": {"method": "r²SCAN", "program": "dft", "energy_above_hull_meV_per_atom": 7, "magnetic_order": "none"}, "notes_on_the_results": {"notes": ["The mean ε₁ first rises through zero at 2.27 eV, but with an ε₂ of 9.8 that is too damped to count as a plasmon. The lowest zero that is sharp, or has little loss, is the plasmon at 11.76 eV.", "Up to 8 eV, the mean ε₂ of the transitions between bands has a local peak of 6.6 at 5.6 eV. It is already over 1 at 0.3 eV, the lowest energy that is looked at, so no onset is given. A clear window, in which it stays under 1 just above the plasmon, is looked for only where the plasmon lies under 5 eV.", "Between 0.5 and 5 eV, a small sphere of it in water absorbs with its most prominent peak at 4.74 eV, where its cross-section for each volume is 86 μm² per μm³ and ε is −1.6 + 4.6i. The sphere's plasmon needs ε₁ near −3.5 and a small ε₂.", "From 3.12 eV to 3.50 eV, ε₁ is negative for one polarisation and positive for another, and that is the widest of several such stretches. But to count as hyperbolic it has to be larger in size than ε₂ in both, and no such range is 0.05 eV wide. Within that stretch it comes nearest at 3.20 eV, where ε is −0.54 + 9.9i across c and 1.2 + 10i along c."]}, "run_times": {"this_property": ["r²SCAN single point with independent-particle optics (8 atoms, 338 k-points, 75 empty bands): 37 min on 4 vCPUs (AMD EPYC)."]}}